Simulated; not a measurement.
{"formula": "Ba6AgAs", "space_group": "P-31c", "property": "electric field gradients and quadrupole couplings", "method": {"name": "r²SCAN", "program": "dft", "known_error": "These runs use the DFT code's usual PAW data, as the ground state did."}, "notes": ["The gradients are for atoms at rest. Vzz is the tensor's principal value of largest size. A coupling is the size of eQVzz/h, for the isotope's tabulated quadrupole moment Q (Stone, IAEA, INDC(NDS)-0833, 2021).", "The gradients are those of the magnetic state, whose order, uneven filling of the orbitals or slight distortion can give a site a gradient or an asymmetry that the structure's symmetry forbids. Where it makes a site's atoms differ, the largest is given. An NQR line leaves out the hyperfine field of that order, which would split it.", "The remaining notes are on the crystal's structure and ground state.", "r²SCAN can give a metal moments that are too large, or that the real one lacks, and can choose the wrong order."], "caution": "Some of these results are doubtful; see the notes after them.", "values": {"sites": {"Ba": {"Vzz_1e21_V_per_m2": -13.8, "asymmetry": 0.23, "isotope": "137Ba", "quadrupole_coupling_size_MHz": 79.0, "highest_NQR_line_MHz": 39.9}, "Ag": {"Vzz_1e21_V_per_m2": -0.07, "asymmetry": 0.0}, "As": {"Vzz_1e21_V_per_m2": -1.38, "asymmetry": 0.0, "Vzz_axis": "along c", "isotope": "75As", "quadrupole_coupling_size_MHz": 10.4, "highest_NQR_line_MHz": 5.18}}}, "structure": {"cell": {"a": 8.114, "c": 15.636}, "sites": [["Ba", "12i", 0.0009, 0.3223, 0.6235], ["Ag", "2c", "1/3", "2/3", 0.25], ["As", "2b", 0, 0, 0]], "relaxed_in": "r²SCAN", "starting_structure": "a calculated one from the Alexandria database"}, "ground_state": {"method": "r²SCAN", "program": "dft", "energy_above_hull_meV_per_atom": null, "magnetic_order": "ferromagnetic", "kind_of_order_is_decided_in_this_method": false}, "notes_on_the_results": {"notes": ["At Ba and Ag, a coarser mesh of k-points may change the gradient by up to a quarter, or by 0.04 × 10²¹ V/m² where it is small.", "The remaining notes are on the crystal's structure and ground state.", "The magnetic order is undecided, since no order with opposed spins was tried.", "We don't give the energy above the hull, which is in doubt."]}, "run_times": {"this_property": ["r²SCAN single point with electric field gradients (16 atoms, 256 k-points, spin-polarised): 3.2 min on 16 vCPUs (Intel Xeon).", "r²SCAN single point with electric field gradients on a coarser k-mesh as a check (16 atoms, 144 k-points, spin-polarised): 2.4 min on 16 vCPUs (Intel Xeon).", "Together these used 91 vCPU-minutes."]}}